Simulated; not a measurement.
{"formula": "Li10ZnP4S16", "space_group": "P1", "property": "electric field gradients and quadrupole couplings", "method": {"name": "r²SCAN", "program": "dft", "known_error": "In our tests on 74 crystals, 83 quadrupole couplings of various elements lay typically 10% from the measured ones, and within 25% four times in five, though small ones can be far off."}, "notes": ["The gradients are for atoms at rest. Vzz is the tensor's principal value of largest size. A coupling is the size of eQVzz/h, for the isotope's tabulated quadrupole moment Q (Stone, IAEA, INDC(NDS)-0833, 2021). A site's number counts its element's sites in the structure's order.", "The remaining notes are on the crystal's structure and ground state.", "The gap in r²SCAN is typically 20 to 30% too narrow, by our tests."], "caution": "Some of these results are doubtful; see the notes after them.", "structure": {"cell": {"a": 6.111, "b": 7.851, "c": 12.883, "alpha": 90.46, "beta": 90.34, "gamma": 90.16}, "sites": [["Li", "1a", 0, 0, 0], ["Li", "1a", 0.003, 0.0074, 0.5085], ["Li", "1a", 0.0069, 0.5173, 0.4992], ["Li", "1a", 0.012, 0.2605, 0.2693], ["Li", "1a", 0.0076, 0.233, 0.7641], ["Li", "1a", 0.4342, 0.9302, 0.8319], ["Li", "1a", 0.502, 0.5119, 0.1846], ["Li", "1a", 0.5077, 0.0179, 0.1819], ["Li", "1a", 0.5151, 0.7794, 0.4275], ["Li", "1a", 0.9965, 0.5163, 0.002], ["Zn", "1a", 0.5075, 0.4935, 0.6892], ["P", "1a", 0.0099, 0.7469, 0.7518], ["P", "1a", 0.5013, 0.2573, 0.438], ["P", "1a", 0.4979, 0.2733, 0.9345], ["P", "1a", 0.9992, 0.7634, 0.2559], ["S", "1a", 0.1059, 0.5463, 0.183], ["S", "1a", 0.1103, 0.9765, 0.1812], ["S", "1a", 0.1122, 0.7658, 0.4061], ["S", "1a", 0.116, 0.7526, 0.9011], ["S", "1a", 0.1204, 0.522, 0.6815], ["S", "1a", 0.15, 0.9514, 0.6829], ["S", "1a", 0.1607, 0.2609, 0.9379], ["S", "1a", 0.1659, 0.2591, 0.4416], ["S", "1a", 0.5964, 0.2484, 0.7793], ["S", "1a", 0.6062, 0.0494, 0.9965], ["S", "1a", 0.6021, 0.4901, 0.0008], ["S", "1a", 0.6092, 0.2669, 0.2877], ["S", "1a", 0.6111, 0.0563, 0.5189], ["S", "1a", 0.6094, 0.4821, 0.5114], ["S", "1a", 0.6639, 0.7658, 0.2536], ["S", "1a", 0.6771, 0.7539, 0.7247]], "relaxed_in": "r²SCAN", "starting_structure": "a calculated one from the Materials Project"}, "values": {"sites": {"Li1": {"Vzz_1e21_V_per_m2": -0.028, "asymmetry": 0.78, "isotope": "7Li", "quadrupole_coupling_size_MHz": 0.027, "highest_NQR_line_MHz": 0.015}, "Li2": {"Vzz_1e21_V_per_m2": -0.028, "asymmetry": 0.31, "isotope": "7Li", "quadrupole_coupling_size_MHz": 0.027, "highest_NQR_line_MHz": 0.014}, "Li3": {"Vzz_1e21_V_per_m2": 0.056, "asymmetry": 0.74, "isotope": "7Li", "quadrupole_coupling_size_MHz": 0.054, "highest_NQR_line_MHz": 0.029}, "Li4": {"Vzz_1e21_V_per_m2": 0.072, "asymmetry": 0.31, "isotope": "7Li", "quadrupole_coupling_size_MHz": 0.07, "highest_NQR_line_MHz": 0.035}, "Li5": {"Vzz_1e21_V_per_m2": 0.077, "asymmetry": 0.19, "isotope": "7Li", "quadrupole_coupling_size_MHz": 0.074, "highest_NQR_line_MHz": 0.037}, "Li6": {"Vzz_1e21_V_per_m2": 0.083, "asymmetry": 0.66, "isotope": "7Li", "quadrupole_coupling_size_MHz": 0.08, "highest_NQR_line_MHz": 0.043}, "Li7": {"Vzz_1e21_V_per_m2": -0.036, "asymmetry": 0.56, "isotope": "7Li", "quadrupole_coupling_size_MHz": 0.035, "highest_NQR_line_MHz": 0.018}, "Li8": {"Vzz_1e21_V_per_m2": -0.035, "asymmetry": 0.43, "isotope": "7Li", "quadrupole_coupling_size_MHz": 0.034, "highest_NQR_line_MHz": 0.017}, "Li9": {"Vzz_1e21_V_per_m2": 0.075, "asymmetry": 0.48, "isotope": "7Li", "quadrupole_coupling_size_MHz": 0.073, "highest_NQR_line_MHz": 0.038}, "Li10": {"Vzz_1e21_V_per_m2": -0.035, "asymmetry": 0.65, "isotope": "7Li", "quadrupole_coupling_size_MHz": 0.034, "highest_NQR_line_MHz": 0.018}, "Zn": {"Vzz_1e21_V_per_m2": -2.55, "asymmetry": 0.66, "Vzz_axis": "at 18° to its shortest bond (to S)", "isotope": "67Zn", "quadrupole_coupling_size_MHz": 7.52, "highest_NQR_line_MHz": 2.1}, "P1": {"Vzz_1e21_V_per_m2": 1.83, "asymmetry": 0.74}, "P2": {"Vzz_1e21_V_per_m2": -1.95, "asymmetry": 0.88}, "P3": {"Vzz_1e21_V_per_m2": -2.02, "asymmetry": 0.78}, "P4": {"Vzz_1e21_V_per_m2": 0.192, "asymmetry": 0.41}, "S1": {"Vzz_1e21_V_per_m2": 20.1, "asymmetry": 0.02, "isotope": "33S", "quadrupole_coupling_size_MHz": 33.8, "highest_NQR_line_MHz": 16.9}, "S2": {"Vzz_1e21_V_per_m2": 20.1, "asymmetry": 0.02, "isotope": "33S", "quadrupole_coupling_size_MHz": 33.7, "highest_NQR_line_MHz": 16.9}, "S3": {"Vzz_1e21_V_per_m2": 20.0, "asymmetry": 0.09, "isotope": "33S", "quadrupole_coupling_size_MHz": 33.5, "highest_NQR_line_MHz": 16.8}, "S4": {"Vzz_1e21_V_per_m2": 20.0, "asymmetry": 0.1, "isotope": "33S", "quadrupole_coupling_size_MHz": 33.5, "highest_NQR_line_MHz": 16.8}, "S5": {"Vzz_1e21_V_per_m2": 18.2, "asymmetry": 0.44, "isotope": "33S", "quadrupole_coupling_size_MHz": 30.5, "highest_NQR_line_MHz": 15.8}, "S6": {"Vzz_1e21_V_per_m2": 19.7, "asymmetry": 0.07, "isotope": "33S", "quadrupole_coupling_size_MHz": 33.1, "highest_NQR_line_MHz": 16.6}, "S7": {"Vzz_1e21_V_per_m2": 19.9, "asymmetry": 0.09, "isotope": "33S", "quadrupole_coupling_size_MHz": 33.4, "highest_NQR_line_MHz": 16.7}, "S8": {"Vzz_1e21_V_per_m2": 20.3, "asymmetry": 0.05, "isotope": "33S", "quadrupole_coupling_size_MHz": 34.0, "highest_NQR_line_MHz": 17.0}, "S9": {"Vzz_1e21_V_per_m2": 17.5, "asymmetry": 0.51, "isotope": "33S", "quadrupole_coupling_size_MHz": 29.3, "highest_NQR_line_MHz": 15.3}, "S10": {"Vzz_1e21_V_per_m2": 19.4, "asymmetry": 0.1, "isotope": "33S", "quadrupole_coupling_size_MHz": 32.5, "highest_NQR_line_MHz": 16.3}, "S11": {"Vzz_1e21_V_per_m2": 19.7, "asymmetry": 0.07, "isotope": "33S", "quadrupole_coupling_size_MHz": 33.0, "highest_NQR_line_MHz": 16.5}, "S12": {"Vzz_1e21_V_per_m2": 20.0, "asymmetry": 0.08, "isotope": "33S", "quadrupole_coupling_size_MHz": 33.5, "highest_NQR_line_MHz": 16.8}, "S13": {"Vzz_1e21_V_per_m2": 20.2, "asymmetry": 0.08, "isotope": "33S", "quadrupole_coupling_size_MHz": 33.8, "highest_NQR_line_MHz": 16.9}, "S14": {"Vzz_1e21_V_per_m2": 18.0, "asymmetry": 0.46, "isotope": "33S", "quadrupole_coupling_size_MHz": 30.2, "highest_NQR_line_MHz": 15.6}, "S15": {"Vzz_1e21_V_per_m2": 20.4, "asymmetry": 0.05, "isotope": "33S", "quadrupole_coupling_size_MHz": 34.2, "highest_NQR_line_MHz": 17.1}, "S16": {"Vzz_1e21_V_per_m2": 19.0, "asymmetry": 0.43, "isotope": "33S", "quadrupole_coupling_size_MHz": 31.9, "highest_NQR_line_MHz": 16.4}}}, "ground_state": {"method": "r²SCAN", "program": "dft", "energy_above_hull_meV_per_atom": 11, "magnetic_order": "none"}, "notes_on_the_results": {"notes": ["Where the asymmetry is near 1, Vzz's sign and axis say little."]}, "run_times": {"this_property": ["r²SCAN single point with electric field gradients (31 atoms, 72 k-points): 24 s on 16 vCPUs (Intel Xeon)."]}}